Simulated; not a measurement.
{"formula": "MnFeIrAl", "space_group": "F-43m", "property": "relaxed structure and formation energy", "method": {"name": "r²SCAN", "program": "dft", "known_error": "On magnetic metals in our tests, it missed measured formation enthalpies by 0.08 eV per atom and volumes by 2% on average. Its competing phases and elements may have used any of our builds. Put on one zero, their energies agreed within 0.13 meV per atom in nine of ten, but about one magnetic run in fifty ended in another state."}, "notes": ["A learned potential took the relaxation's first steps, and DFT finished it. No distortion of lower symmetry was looked for, except any that an order of spins or orbitals brings, so the crystal may be unstable against one.", "The values with spin–orbit coupling rest on a further run, with no atom moved and the spins started along c. All the others leave it out.", "The hull is built from a list of measured and predicted phases of these elements, in the same method. Most of those were relaxed by a learned potential and then loosely by DFT, which in a few left the potential's cell as it was.", "In our tests the cohesive energies of 22 transition metals missed by 0.4 eV per atom on average, and a compound carries its elements' errors in proportion.", "The states at the Fermi level are averaged over about 0.1 eV.", "Our list of phases has no other structure of this formula, so none was compared.", "r²SCAN puts the magnetic metals Cr, Fe and Co too low in energy beside many of their compounds, so one that has been made can seem unstable, most of all where that element is among its competing phases. In our tests, the formation energies of CoSb, Co₂P, Zr₂Co, HfCo₂, FeGe, FeSi and Cr₃Si lay about 0.1 to 0.2 eV per atom above measured ones, but those of Pt's alloys with Cr or Fe (CrPt₃, FePt, FePt₃ and Fe₃Pt) lay about as far below.", "r²SCAN can give a metal moments that are too large, or that the real one lacks, and can choose the wrong order."], "caution": "Some of these results are doubtful; see the notes after them.", "structure": {"cell": {"a": 5.95}, "sites": [["Mn", "4a", 0, 0, 0], ["Fe", "4c", 0.25, 0.25, 0.25], ["Ir", "4d", 0.75, 0.75, 0.75], ["Al", "4b", 0.5, 0.5, 0.5]], "relaxed_in": "r²SCAN", "before_relaxation": {"source": "a calculated one from the Open Quantum Materials Database", "space_group": "F-43m", "cell": {"a": 5.874}, "sites": [["Mn", "4a", 0, 0, 0], ["Fe", "4c", 0.25, 0.25, 0.25], ["Ir", "4d", 0.75, 0.75, 0.75], ["Al", "4b", 0.5, 0.5, 0.5]]}}, "values": {"formation_energy_eV_per_atom": -0.451, "energy_above_hull_meV_per_atom": 87, "cohesive_energy_eV_per_atom": 5.1, "band_gap_eV": 0.0, "states_at_fermi_level_per_eV_per_atom": 0.43, "unenhanced_sommerfeld_coefficient_mJ_per_K2_per_mol_of_atoms": 1.02, "density_g_per_cm3": 10.4, "volume_Å3_per_atom": 13.17, "magnetic_order": "antiferromagnetic", "kind_of_order_is_decided_in_this_method": true, "net_moment_μB_per_formula_unit": 0.0, "formation_energy_with_spin_orbit_eV_per_atom": -0.444, "band_gap_with_spin_orbit_eV": 0.0, "states_at_fermi_level_with_spin_orbit_per_eV_per_atom": 0.45, "dimensions_of_bonding": 3, "is_polar": false, "nearest_neighbours_Å": {"Fe–Al": 2.58, "Mn–Fe": 2.58, "Mn–Ir": 2.58}, "neighbours": {"Mn": "4 Fe at 2.58 Å, 4 Ir at 2.58 Å and 6 Al at 2.98 Å", "Fe": "4 Al at 2.58 Å, 4 Mn at 2.58 Å and 6 Ir at 2.98 Å", "Ir": "4 Mn at 2.58 Å, 4 Al at 2.58 Å and 6 Fe at 2.98 Å", "Al": "4 Fe at 2.58 Å, 4 Ir at 2.58 Å and 6 Mn at 2.98 Å"}, "lowest_mixture_of_other_formulas": [{"formula": "Mn3Ir", "space_group": "Pm-3m", "share_of_atoms": 0.286, "formation_energy_eV_per_atom": -0.363, "structure_is_by_analogy": true}, {"formula": "MnIr2Al4", "space_group": "R-3m", "share_of_atoms": 0.25, "formation_energy_eV_per_atom": -0.848, "structure_is_from": "Alexandria"}, {"formula": "Fe", "share_of_atoms": 0.25}, {"formula": "IrAl", "space_group": "Pm-3m", "share_of_atoms": 0.214, "formation_energy_eV_per_atom": -1.037, "structure_is_from": "the Materials Project"}], "energy_above_that_mixture_meV_per_atom": 87}, "notes_on_the_results": {"notes": ["The formation energy is relative to antiferromagnetic δ-Mn (lower in r²SCAN than its usual form), ferromagnetic bcc Fe, fcc Ir and fcc Al.", "In its magnetic order, a distortion strains the crystal by up to 1.1% and shifts atoms by up to 0.04 Å, which is averaged out in the structure that is given."]}, "run_times": {"relaxation_and_ground_state": ["The learned potential PET-OMat, first guess at the structure, which DFT may not use (4 atoms): 7 s on 4 vCPUs (AMD EPYC).", "r²SCAN single point, 4 runs (spin-polarised): from 6 s (4 atoms, 1,024 k-points, light settings) to 2.8 min (8 atoms, 864 k-points) on 4 vCPUs, summing to 3.4 min.", "r²SCAN relaxation (4 atoms, 9×9×9 k-mesh, spin-polarised, 8 steps): 35 s on 4 vCPUs (AMD EPYC).", "r²SCAN relaxation, 2 runs (spin-polarised, 4 steps): 60 s (4 atoms, 16×16×16 k-mesh) and 93 s (8 atoms, 392 k-points) on 16 vCPUs (Intel Xeon).", "r²SCAN single point, 9 runs (spin-polarised): from 8 s (8 atoms, 512 k-points, light settings) to 38 s (8 atoms, 864 k-points) on 4 vCPUs, summing to 3.4 min.", "r²SCAN single point, 5 runs (16 atoms, 256 k-points, spin-polarised, light settings): 8 to 34 s each on 16 vCPUs, summing to 1.9 min.", "r²SCAN relaxation, 2 runs (8 atoms, 392 k-points, spin-polarised, 5 steps): 12 to 15 s each on 16 vCPUs (Intel Xeon).", "r²SCAN single point with band energies (8 atoms, 864 k-points, bands at 213 k-points, spin-polarised): 28 s on 16 vCPUs (Intel Xeon).", "r²SCAN single point with density of states (8 atoms, 196 k-points, 1,568-point k-mesh for the density of states, spin-polarised): 20 s on 16 vCPUs (Intel Xeon).", "r²SCAN+SOC single point with density of states (8 atoms, 196 k-points, 1,568-point k-mesh for the density of states): 67 s on 16 vCPUs (Intel Xeon).", "Together these used 2.3 vCPU-hours."]}}